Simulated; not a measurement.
{"fragment": "cyclo[C(CH2CH3)(SiH)CHCHCHCH]", "formula": "SiC7H10", "face": "CoSi₂(111)", "about": "Part of a network of reactions for the thermal atomic layer deposition of CoSi2 on itself. The slab was cut from the crystal at rev-vdW-DF2's lattice (a = 5.349 Å), and is 10.7 Å thick, with its lowest 50% of atoms held and Si outermost. In rev-vdW-DF2 it had the lowest surface energy of 18 endings of 9 low-index faces that aren't polar, each in its smallest cell, at chemical potentials midway between those of the film's equilibria with its two neighbouring solids. In rev-vdW-DF2's tests of this slab with Cl, CO and an adatom, a finer k-mesh than the energies' moved an energy of adsorption by up to 0.02 eV (1.6%), a wider cell (where the site was the same) by 0.01 eV (1.2%), and more held layers by 0.09 eV (7.5%), where the percentages are of those energies' mean size.", "method": "Plane-wave PAW DFT. rev-vdW-DF2 made the structures and vibrations, from starts that learned potentials proposed, and r²SCAN+rVV10, optB88-vdW and RPBE are single points on those structures. optB88-vdW is close kin to rev-vdW-DF2, so their agreement shows little, and RPBE has no dispersion, so it binds large fragments too weakly. A star marks what is adsorbed. Each fragment is alone in its cell on a clean face, where a film that grows is crowded and rough. Energies are electronic, with no zero-point energy unless they say so. The slab is Co36Si72, with its lowest 54 atoms held, in a cell of 1.12 nm² by 30 Å, with a dipole correction. Its k-mesh is 2×2 shifted for structures and 3×3 shifted for energies, which are extrapolated from a Gaussian smearing of 0.2 eV. Each energy had a search for lower electronic states. rev-vdW-DF2's also tested for a magnet, and the other methods have spin only where it found one. Free molecules and solids were relaxed in rev-vdW-DF2 too, in cells and meshes of their own, and each method has one cutoff for them and the slab. Atoms count as bonded within 1.22 times the sum of their covalent radii plus 0.1 Å, and hollows of different stacking aren't told apart. Wavenumbers are with the slab held still, so by the reduced mass the stretch of a bond to one of its atoms is too low, by up to about half where that atom is much the lighter.", "search": "The learned potential PET-MAD relaxed 112 starts, which were made by docking it at random sites. It then tried 96 changes to the lowest. Another learned potential relaxed 144 more starts. DFT relaxed 5 of the proposed structures.", "known_errors": ["Against 9 binding energies of H, O and small molecules on Ru, Rh and Ir, derived from measurements, the mean absolute error was 0.33 eV (29% of the mean size) in rev-vdW-DF2, 0.49 (43%) in r²SCAN+rVV10, 0.33 (29%) in optB88-vdW and 0.29 (25%) in RPBE. In rev-vdW-DF2, all of them were too strong. RPBE's error is mostly that of NH₃ and two alkanes, which it binds too weakly or not at all. In rev-vdW-DF2, 7 differences between them of over 0.2 eV (0.61 on average) were 25% off, and 100% had the right sign. So rev-vdW-DF2 missed our pass mark (0.2 eV and 25%, with differences under 50% off and 85% right in sign). Trends between faces are barely tested. No measured case had a halogen, a precursor or a large ligand, or was on Mo or a compound.", "A random 75 early fragments were searched again, about three times as hard and from another seed. In rev-vdW-DF2 that found a state over 0.1 eV lower (3% of a mean formation energy) in 6 of them, by at most 0.8 eV. The larger ones among them had had about 50 to 65 starts on PET-MAD, where later ones have 112."], "first_starts_that_became_something_else_on_PET-MAD": {"[CH3][CH2][C]12[CH][CH][CH][CH]1[SiH]2*": 24, "cyclo[C(CH2CH3)CH(SiH)CHCHCH]*": 3, "[CH3][CH2][C]12[CH][CH][CH]3[CH]1[SiH]32*": 3, "[CH3][CH2][C]1[CH][CH][CH]2[SiH][CH]12*": 3, "others": 5}, "formation_energy_eV": {"reaction": "7 CH4(g) + SiH4(g) → cyclo[C(CH2CH3)(SiH)CHCHCHCH]* + 11 H2(g)", "rev-vdW-DF2": 5.85, "r²SCAN+rVV10": 6.57, "optB88-vdW": 5.88, "RPBE": 7.99, "range": "2.14 eV, 33% of their mean size (0.72 eV without RPBE)", "signs": "agree"}, "in_rev-vdW-DF2": {"bonded": "Si to 1 Co and 2 Si", "bonds_to_the_slab_Å": {"Si9–Co(s)": [2.24], "Si9–Si(s)": [2.41, 2.72]}, "own_bonds_Å": {"C1–C5": 1.53, "C5–C8": 1.53, "C8–Si9": 1.97, "Si9–H10": 1.5, "C8–C11": 1.47, "C11–C13": 1.38, "C13–C15": 1.44, "C8–C17": 1.49, "C15–C17": 1.38}, "bader_charge_e": 0.21, "bader_charges_e": {"C1": 0.03, "C5": 0.07, "C8": -0.54, "Si9": 1.38, "C11": -0.06, "C13": -0.09, "C15": -0.03, "C17": -0.12}, "work_function_eV": {"clean": 5.15, "with_it": 4.32}, "d_band_centre_of_the_bonded_atoms_when_clean_eV": -1.26, "largest_move_of_a_slab_atom_Å": 0.15, "wavenumbers_cm-1": "35 44 51 84 99 127 137 192 214 225 257 320 389 437 523 558 580 700 733 757 765 792 813 852 886 909 959 1015 1021 1051 1065 1068 1151 1192 1253 1276 1315 1368 1378 1408 1434 1443 1450 1489 2084 2924 2941 2958 3003 3015 3102 3109 3131 3135", "poses_and_their_eV_above_it_on_the_structures_mesh": [["Si to 1 Co and 2 Si", 0.0], ["Si to 1 Co and 2 Si", 0.02], ["Si to 1 Co and 2 Si; C to 1 Si (×2)", 0.13], ["Si to 1 Co and 2 Si; C to 1 Co; C to 1 Si", 0.29]], "structure_Å": "C1 0.00 0.00 3.92; H2 -0.51 -0.55 4.72; H3 -0.14 -0.56 2.98; H4 -0.51 0.97 3.80; C5 1.48 0.18 4.25; H6 1.96 -0.81 4.38; H7 1.59 0.70 5.22; C8 2.28 0.98 3.22; Si9 2.55 -0.10 1.59; H10 2.88 -1.45 2.16; C11 1.84 2.33 2.83; H12 0.81 2.61 2.65; C13 2.95 3.15 2.70; H14 2.93 4.21 2.44; C15 4.13 2.40 3.04; H16 5.15 2.78 3.01; C17 3.76 1.12 3.37; H18 4.41 0.31 3.71; Co(s) 2.80 0.54 -0.54; Si(s) 0.78 -0.60 0.03; Si(s) 4.71 -0.59 0.02"}, "run_times": ["a search for a fragment's poses with the learned potential PET-MAD (126 atoms): 1,300 s on 16 vCPUs (Intel Xeon).", "relaxations with a learned potential, and not DFT (126 atoms): 29 s on one shared H100.", "rev-vdW-DF2 relaxation of a slab, 6 runs (108 to 126 atoms): 32 to 418 s each on 16 vCPUs (AMD EPYC, Intel Xeon).", "rev-vdW-DF2 single point on a slab, with a search for lower electronic states, 3 runs (108 to 126 atoms): 27 to 418 s each on 16 vCPUs (AMD EPYC).", "r²SCAN+rVV10 single point on a slab, with a search for lower electronic states, 2 runs (108 to 126 atoms): 159 to 307 s each on 16 vCPUs (AMD EPYC).", "optB88-vdW single point on a slab, with a search for lower electronic states, 2 runs (108 to 126 atoms): 43 to 127 s each on 16 vCPUs (AMD EPYC).", "RPBE single point on a slab, with a search for lower electronic states, 2 runs (108 to 126 atoms): 38 to 43 s each on 16 vCPUs (AMD EPYC).", "rev-vdW-DF2 force constants of an adsorbate by finite differences in the DFT code, 3 runs (126 atoms): 574 to 2,450 s each on 16 vCPUs (AMD EPYC, Intel Xeon)."]}